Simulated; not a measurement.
{"formula": "Ba2FeGe2O7", "space_group": "P-42_1m", "property": "surface energy and band edges", "of": {"face": "(1 1 0)", "terminations": ["Ba, with 2 O at 0.60 Å beneath it as cut", "GeO, with 2 O at 0.71 Å beneath it as cut"]}, "method": {"name": "r²SCAN+U (U = 2.5 eV on Fe) on a slab, with HSE06 for the band edges that are marked so", "program": "dft", "known_error": "Magnets with a gap are untested, and on ten faces of other crystals ionisation energies were on average 0.8 eV too low in r²SCAN and 0.4 eV off in HSE06, and up to 1.7 and 1.1 too low. No slab in those tests had a U."}, "notes": ["Those differ slightly, which adds to the error of any difference between the runs, and can by itself fail a check.", "The slab was started in the crystal's magnetic order, and no other was tried at the face.", "The band edges are the crystal's own, and leave out the face's states in the gap, which either side may hold.", "The moments are sizes, for each element's outermost atoms, however deep those lie. Each is within a sphere whose radius is about 0.4 of its atom's shortest bond, so a change in that bond at the face changes the value by that alone.", "The cut isn't flat, but goes round some atoms.", "The cut breaks 10.6 Ba–O (2.70 to 3.02 Å), 3.0 Fe–O (2.00 Å) and 1.5 Ge–O (1.80 Å) bonds per nm², for the two new faces together.", "The slab's two sides differ, so its energy and stress are their means, and any pair of numbers is in the order of the terminations.", "The slab is bare and stoichiometric. A learned potential (PET-OMat) chose its cut and starting positions, from which r²SCAN+U relaxed it, with its middle held. A reconstruction may have been missed.", "The remaining notes are on the crystal's structure and ground state.", "In our tests on oxides, the gap in r²SCAN with a U missed measured ones by 0.5 eV on average, and was about as often too wide as too narrow.", "r²SCAN+U can choose the wrong magnetic order, or give one to a crystal that really has none."], "caution": "Some of these results are doubtful; see the notes after them.", "values": {"mean_surface_energy_J_per_m2": 0.9, "ionisation_energy_eV": [2.98, 4.67], "electron_affinity_eV": [1.09, 2.77], "ionisation_energy_hse06_eV": [3.21, 4.84], "electron_affinity_hse06_eV": [0.74, 2.37], "empty_surface_states_below_conduction_bottom_eV": 0.51, "mean_tensile_surface_stress_averaged_over_directions_N_per_m": -0.1, "outer_atoms_move_out_from_slab_middle_A": [{"Ba": -0.29}, {"Ge": -0.24, "O": -0.06}], "moment_within_spheres_of_topmost_atoms_μB": [{"Fe": 3.34}, {"Fe": 3.24}], "their_moment_within_spheres_in_the_crystal_μB": [{"Fe": 3.36}, {"Fe": 3.36}]}, "structure": {"cell": {"a": 8.516, "c": 5.493}, "sites": [["Ba", "4e", 0.1662, 0.6662, 0.4921], ["Fe", "2a", 0, 0, 0], ["Ge", "4e", 0.3615, 0.8615, 0.0351], ["O", "2c", 0, 0.5, 0.8419], ["O", "4e", 0.3642, 0.8642, 0.7209], ["O", "8f", 0.0793, 0.1879, 0.8187]], "relaxed_in": "r²SCAN+U (U = 2.5 eV on Fe)", "starting_structure": "a calculated one from the Materials Project", "slab": {"atoms": 72, "thickness_A": 18.1, "surface_cell": {"a": 5.49, "b": 12.04, "gamma": 90.0}}}, "ground_state": {"method": "r²SCAN+U", "program": "dft", "energy_above_hull_meV_per_atom": 0, "magnetic_order": "antiferromagnetic"}, "notes_on_the_results": {"notes": ["In HSE06 the crystal and the slab may have their open shells in different states, so its band edges are less sure.", "In the slab's middle, the orbitals that have a U started from the crystal's own filling. Near its faces they went on from a thinner slab's, which had started from that too. The free atoms were slightly shaken. Some or all of the outer Fe ions ended in another filling than the crystal's. The outer ions' other fillings weren't searched, and one may lie lower.", "The remaining notes are on the crystal's structure and ground state.", "The lowest calculated mixture of competing phases rests on the fitted energy of Fe, with which that metal's compounds are usually off by 0.1 eV for each of its atoms, and seldom by over 0.3. Alloys and other metal-rich compounds of Fe are left out in r²SCAN+U, and one of them might lower the mixture."]}, "run_times": {"this_property": ["The learned potential PET-OMat, first guess at the structure, which DFT may not use (24 atoms): 13 s on 4 vCPUs (AMD EPYC).", "The learned potential PET-OMat, screening and relaxations of candidate slabs, 4 runs: from 3.6 min (at most 200 atoms, 1 face) to 8.4 min (at most 96 atoms, 11 faces) on 16 vCPUs, summing to 23 min.", "r²SCAN+U relaxation in a fixed cell, 2 runs (spin-polarised, cell with vacuum, 7 steps): 14 min (48 atoms, 6 k-points) and 34 min (72 atoms, 4 k-points) on 16 vCPUs (AMD EPYC).", "r²SCAN+U relaxation in a fixed cell (48 atoms, 6 k-points, spin-polarised, cell with vacuum, 8 steps): 25 min on 32 vCPUs (AMD EPYC).", "r²SCAN+U single point, 3 runs (24 atoms, spin-polarised): from 49 s to 1.7 min (both of those: 36 k-points) on 4 vCPUs (AMD EPYC), summing to 3.3 min.", "r²SCAN+U single point, 11 runs (spin-polarised, cell with vacuum): from 39 s (48 atoms, 3 k-points) to 4.4 min (120 atoms, 6 k-points) on 16 vCPUs (AMD EPYC), summing to 19 min.", "r²SCAN+U relaxation in a fixed cell, 8 runs (spin-polarised): from 53 s (24 atoms, 32 k-points, 5 steps) to 8.6 min (120 atoms, 4 k-points, cell with vacuum, 6 steps) on 16 vCPUs (AMD EPYC), summing to 33 min.", "r²SCAN+U single point with band energies, 4 runs (spin-polarised, cell with vacuum): from 5.3 min (72 atoms, 8 k-points, bands at 22 k-points) to 11 min (120 atoms, 6 k-points, bands at 17 k-points) on 16 vCPUs (AMD EPYC), summing to 29 min.", "r²SCAN+U single point with band energies (24 atoms, 16 k-points, bands at 1 k-point, spin-polarised): 36 s on 4 vCPUs (AMD EPYC).", "HSE06 single point (24 atoms, 16 k-points, spin-polarised): 49 s on 16 vCPUs (Intel Xeon).", "HSE06 single point (72 atoms, 4 k-points, spin-polarised, cell with vacuum): 1.9 h on 32 vCPUs (AMD EPYC).", "HSE06 single point, 2 runs (48 atoms, spin-polarised, cell with vacuum): 47 min (3 k-points) and 5.3 h (6 k-points) on 16 vCPUs (AMD EPYC).", "r²SCAN+U single point, with its SCF unconverged (72 atoms, 8 k-points, spin-polarised, cell with vacuum): 27 min on 16 vCPUs (AMD EPYC).", "r²SCAN+U single point (72 atoms, 8 k-points, spin-polarised, cell with vacuum): 63 min on 32 vCPUs (Intel Xeon).", "r²SCAN+U relaxation in a fixed cell, with its SCF unconverged (48 atoms, 6 k-points, spin-polarised, cell with vacuum): 13 min on 16 vCPUs (AMD EPYC).", "Together these used 256 vCPU-hours.", "These runs were for 4 cuts of its faces together."]}}